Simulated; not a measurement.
{"formula": "YHf2Co9", "space_group": "R-3m", "property": "magnetic moments under pressure", "method": {"name": "r²SCAN, from cells of slightly less and more volume with the shape and atoms relaxed, at 0 K", "program": "dft", "known_error": "In our tests of r²SCAN on three strongly magnetic metals, the net moment's fall with pressure was within 12% of the measured one in two of them, but three times too small in YFe₂, and in 29 crystals whose d ln m/d ln V was 1 or more, another meta-GGA found no magnetic order in half, and typically differed by a factor of two in the rest."}, "notes": ["The values leave out spin–orbit coupling.", "The remaining notes are on the crystal's structure and ground state.", "r²SCAN puts the magnetic metals Cr, Fe and Co too low in energy beside many of their compounds, so one that has been made can seem unstable, most of all where that element is among its competing phases.", "r²SCAN can give a metal moments that are too large, or that the real one lacks, and can choose the wrong order."], "caution": "Some of these results are doubtful; see the notes after them.", "values": {"log_moment_slope_with_log_volume": 1.24, "hydrostatic_bulk_modulus_GPa": 159}, "structure": {"cell": {"a": 4.883, "c": 23.645}, "sites": [["Y", "3a", 0, 0, 0], ["Hf", "6c", 0, 0, 0.1417], ["Co", "3b", 0, 0, 0.5], ["Co", "6c", 0, 0, 0.3308], ["Co", "18h", 0.1672, 0.8328, 0.2487]], "relaxed_in": "r²SCAN", "starting_structure": "a calculated one from the Alexandria database"}, "ground_state": {"method": "r²SCAN", "program": "dft", "energy_above_hull_meV_per_atom": 30, "magnetic_order": "ferromagnetic"}, "notes_on_the_results": {"notes": ["With 2% less and more volume (steps of 0.02 in ln V), and the shape and atoms relaxed, in the same magnetic order, the pressure changes by +3.30 and −3.05 GPa, which is a bulk modulus of 159 GPa. Each 1% of volume changes a by 0.34% and c by 0.31%.", "The integral of the spin density's size, which is 1.46 μB per atom, changes by −2.55% when squeezed and by +2.43% when stretched, so d ln m/d ln V is 1.24. The net moment changes by −0.260 and +0.232 μB per formula unit.", "Its elastic constants didn't settle whether the structure is mechanically stable, and these results are for it with its symmetry kept."]}, "run_times": {"this_property": ["r²SCAN relaxation in a fixed cell, 7 runs (12 atoms, 500 k-points, spin-polarised): from 26 s (4 steps) to 33 s (3 steps) on 16 vCPUs, summing to 3.4 min."]}}